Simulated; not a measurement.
{"formula": "Mo3Rh2N", "space_group": "P4_132", "property": "relaxed structure and formation energy", "method": {"name": "r²SCAN", "program": "dft", "known_error": "On alloys and other crystals with few anions or none in our tests, it missed measured formation enthalpies by 0.05 eV per atom and volumes by 1.5% on average. Its competing phases and elements may have used any of our builds. Put on one zero, their energies agreed within 0.13 meV per atom in nine of ten, but about one magnetic run in fifty ended in another state."}, "notes": ["A learned potential took the relaxation's first steps, and DFT finished it. No distortion of lower symmetry was looked for, except any that an order of spins or orbitals brings, so the crystal may be unstable against one.", "The hull is built from a list of measured and predicted phases of these elements, in the same method. Most of those were relaxed by a learned potential and then loosely by DFT, which in a few left the potential's cell as it was.", "In our tests the cohesive energies of 22 transition metals missed by 0.4 eV per atom on average, and a compound carries its elements' errors in proportion.", "The states at the Fermi level are averaged over about 0.1 eV.", "The formation energy is relative to bcc Mo, fcc Rh and N₂ molecules.", "Our list of phases has no other structure of this formula, so none was compared."], "values": {"formation_energy_eV_per_atom": -0.285, "energy_above_hull_meV_per_atom": 25, "cohesive_energy_eV_per_atom": 5.71, "band_gap_eV": 0.0, "states_at_fermi_level_per_eV_per_atom": 0.97, "unenhanced_sommerfeld_coefficient_mJ_per_K2_per_mol_of_atoms": 2.28, "density_g_per_cm3": 10.79, "volume_Å3_per_atom": 13.02, "magnetic_order": "none", "dimensions_of_bonding": 3, "is_polar": false, "nearest_neighbours_Å": {"Mo–N": 2.13, "Rh–Rh": 2.56}, "neighbours": {"Mo": "2 N at 2.13 Å (155° apart), 6 Rh (2 at 2.74, 2 at 2.86 and 2 at 2.88 Å) and 6 Mo (4 at 2.84 and 2 at 2.87 Å)", "Rh": "3 Rh at 2.56 Å and 9 Mo (3 at 2.74, 3 at 2.86 and 3 at 2.88 Å)", "N": "6 Mo at 2.13 Å"}, "lowest_mixture_of_other_formulas": [{"formula": "MoRh2", "space_group": "Pnma", "share_of_atoms": 0.5, "formation_energy_eV_per_atom": -0.256, "structure_is_from": "Alexandria"}, {"formula": "Mo5N6", "space_group": "P6_3/mcm", "share_of_atoms": 0.306, "formation_energy_eV_per_atom": -0.595, "structure_is_by_analogy": true}, {"formula": "Mo", "share_of_atoms": 0.194}], "energy_above_that_mixture_meV_per_atom": 25}, "structure": {"cell": {"a": 6.785}, "sites": [["Mo", "12d", 0.125, 0.202, 0.452], ["Rh", "8c", 0.0601, 0.0601, 0.0601], ["N", "4a", 0.375, 0.375, 0.375]], "relaxed_in": "r²SCAN", "before_relaxation": {"source": "a calculated one from the Alexandria database", "space_group": "P4_132", "cell": {"a": 6.842}, "sites": [["Mo", "12d", 0.125, 0.2015, 0.4515], ["Rh", "8c", 0.0598, 0.0598, 0.0598], ["N", "4a", 0.375, 0.375, 0.375]]}}, "notes_on_the_results": {"notes": ["The relaxed crystal is itself among the listed phases, one built by analogy.", "No lower state came from starting with parallel or opposed spins."]}, "run_times": {"relaxation_and_ground_state": ["The learned potential PET-MAD, first guess at the structure, which DFT may not use (24 atoms): 17 s on 4 vCPUs (AMD EPYC).", "r²SCAN single point, 8 runs (24 atoms): from 18 s (108 k-points, light settings) to 57 s (108 k-points, spin-polarised, light settings) on 4 vCPUs (Intel Xeon), summing to 5.8 min.", "r²SCAN single point, 11 runs: from 25 s (24 atoms, 108 k-points, spin-polarised, light settings) to 78 s (48 atoms, 54 k-points, spin-polarised, light settings) on 16 vCPUs (Intel Xeon), summing to 9.2 min.", "r²SCAN relaxation (24 atoms, 128 k-points, 5 steps): 20 s on 16 vCPUs (Intel Xeon).", "r²SCAN single point with band energies (24 atoms, 128 k-points, bands at 48 k-points): 38 s on 16 vCPUs (Intel Xeon).", "Together these used 3.1 vCPU-hours."]}}